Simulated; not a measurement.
{"formula": "AgGaO2", "space_group": "R-3m", "property": "point defect", "of": {"defect": "Ag vacancy"}, "method": {"name": "r²SCAN supercell at one k-point, searched from several starting structures in PBEsol, corrected for its size, and set against HSE06's band edges, with the energies of the states that are stable or nearly so from a larger supercell of 140 atoms", "program": "VASP 6.6.1, with our DFT code for the band edges and the permittivity, and pydefect 0.10.1 for the correction", "known_error": "This sort of defect wasn't checked systematically, but donors' levels deeper than 0.1 eV were 0.4 eV from measured ones on average, and anion vacancies' 0.6 eV; formation energies were 0.5 eV off for Schottky and Frenkel pairs, nearly all in halides, and a like calculation of neutral oxygen vacancies was 0.8 eV off; those tests had no larger supercell."}, "notes": ["Charges from +1 to −1 were calculated, in a supercell of 72 atoms whose images lie 9.7 Å apart. There, at one mean-value k-point, away from Γ, VASP relaxed nine defect structures with PBEsol, and then, with r²SCAN, the best at each charge that the defect held. A relaxation stops, often at its first step in the second functional, once it is predicted to gain under 4 meV more in the first or 8 meV in the second, and that gain is counted. One that runs out of steps may have up to 50 meV left. The size correction (after Kumagai and Oba) uses a static permittivity of 8.3 to 11.8 by axis.", "The remaining notes are on the crystal's structure and ground state.", "r²SCAN puts Cu's and Ag's filled d levels too high, so such a compound's gap is typically 0.8 to 1.5 eV too narrow, and can close."], "caution": "Some of these results are doubtful; see the notes after them.", "structure": {"cell": {"a": 2.984, "c": 18.626}, "sites": [["Ag", "3a", 0, 0, 0], ["Ga", "3b", 0, 0, 0.5], ["O", "6c", 0, 0, 0.1128]], "relaxed_in": "r²SCAN", "starting_structure": "a calculated one from the Open Quantum Materials Database"}, "values": {"host_band_gap_eV": 2.02, "stable_charges": [0, -1], "transition_levels": [{"charges": "0/-1", "above_valence_band_eV": 0.09, "below_conduction_band_eV": 1.93, "kind": "shallow acceptor"}], "formation_energy_with_fermi_level_at_valence_band_top_eV": {"0": 2.15, "-1": 2.24}, "formation_energy_with_fermi_level_in_mid_gap_eV": 1.23, "growth_for_these_energies": {"chemical_potentials_from_elements_at_0_K_eV": {"Ag": 0.0}, "in_equilibrium_with": ["elemental Ag", "solid Ga₂O₃ from the Materials Project"]}}, "ground_state": {"method": "r²SCAN", "program": "our DFT code", "energy_above_hull_meV_per_atom": 0, "magnetic_order": "none"}, "notes_on_the_results": {"notes": ["Aligned by the mean electrostatic potential, HSE06's valence-band top lies 0.67 eV below r²SCAN's, and its conduction-band bottom 0.26 eV above r²SCAN's, whose gap is 1.09 eV with the supercell's settings. Unless it is said below, a deep level stays put while those edges move, so its depth changes by that edge's shift.", "With r²SCAN, VASP also relaxed the states that are stable or nearly so in a larger supercell, of 140 atoms whose images lie 12.9 Å apart, and corrected them likewise. That changed their energies by −0.04 eV at −1. The results include those changes, while the structures and any other state's energy are the first cell's. Counting from the valence-band top, the first cell alone gave (0/−1) shallow, about 0.089 eV from the valence-band top by a hydrogen-like model.", "The level (0/−1) is shallow: no deeper state of its hole was found by a search that began in PBEsol, and a hydrogen-like model with a calculated band mass of 0.72 free-electron masses binds it by roughly 0.089 eV.", "At a charge of −1, its 2 nearest O (at first 2.10 Å away) move by under 0.05 Å on average.", "By these energies the crystal can't form from O₂ at 1000 K and 1 bar (−1.10 eV for O), so the growth that needs the least of that gas is taken, whether or not it is the best.", "With the Fermi level at the valence-band top, the formation energy is 3.44 eV at a charge of +1. By these runs that charge is never stable, and in a larger cell the defect may not keep it."]}, "run_times": {"this_property": ["Our DFT code, r²SCAN single point (4 atoms, 256 k-points): 5 s on 4 vCPUs (AMD EPYC).", "Our DFT code, HSE06 single point with band energies (4 atoms, 432 k-points, bands at 1 k-point): 19 s on 16 vCPUs (AMD EPYC).", "Our DFT code, r²SCAN single point with band energies (4 atoms, 400 k-points, bands at 4 k-points): 6 s on 4 vCPUs (AMD EPYC).", "Our DFT code, r²SCAN DFPT Γ-point phonons, permittivity and Born charges with their ground state (4 atoms, 432 k-points, further k-points of its own for the field's response): 28 s on 4 vCPUs (AMD EPYC).", "pydefect, finite-size charge corrections, 10 runs: 2 to 3 s each on 4 vCPUs (Intel Xeon), summing to 22 s.", "Its runs, timed or not, include those on the perfect crystal, and any on an element, but not those behind its hull of competing phases."]}}